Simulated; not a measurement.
{"formula": "SrCa4Al5Sn", "space_group": "P-6m2", "property": "plasma frequency and Fermi velocity", "method": {"name": "r²SCAN", "program": "The DFT code and BoltzTraP2 26.3.1", "known_error": "In our tests on 28 metals, its plasma frequencies missed the measured ones by 13% in the median and were mostly too high, most of all in the magnets Fe and FeSn, at 1.7 and 2.6 times the measured."}, "notes": ["BoltzTraP2 interpolated the bands from 165 irreducible k-points. The sums over the Fermi surface are at 300 K, without spin–orbit coupling. The plasma frequency is Drude's, unscreened. All electrons are taken to have one mean free path λ, which isn't calculated. Correlations that make electrons heavier are left out."], "structure": {"cell": {"a": 5.617, "c": 10.535}, "sites": [["Sr", "1a", 0, 0, 0], ["Ca", "2h", "1/3", "2/3", 0.3275], ["Ca", "2i", "2/3", "1/3", 0.1949], ["Al", "2g", 0, 0, 0.3011], ["Al", "3k", 0.8287, 0.1713, 0.5], ["Sn", "1c", "1/3", "2/3", 0]], "relaxed_in": "r²SCAN", "starting_structure": "a calculated one from the Open Quantum Materials Database"}, "values": {"plasma_frequency_eV": 2.57, "rms_fermi_velocity_1e5_m_per_s": 4.23, "resistivity_times_mean_free_path_1e-16_ohm_m2": 34.5, "lowest_plasma_frequency_eV": 2.52, "highest_plasma_frequency_eV": 2.66, "resistivity_times_mean_free_path_along_best_axis_1e-16_ohm_m2": 33.8, "resistivity_times_mean_free_path_along_worst_axis_1e-16_ohm_m2": 36.1}, "ground_state": {"method": "r²SCAN", "program": "dft", "energy_above_hull_meV_per_atom": 59, "magnetic_order": "none"}, "notes_on_the_results": {"notes": ["The plasma frequency is 2.52 eV in the ab plane and 2.66 along c, with a root mean square of 2.57. On their own k-mesh, these sums have 0.37 states per eV and atom at the Fermi level.", "The resistivity times λ is 33.8 × 10⁻¹⁶ Ω m² in the ab plane and 36.1 along c, with a harmonic mean of 34.5."]}, "run_times": {"this_property": ["r²SCAN single point with band energies (11 atoms, 196 k-points, bands at 36 k-points): 21 s on 4 vCPUs (AMD EPYC).", "r²SCAN single point with band energies, 4 runs (11 atoms, 196 k-points): from 10 s (bands at 76 k-points) to 21 s (bands at 320 k-points) on 16 vCPUs (AMD EPYC), summing to 57 s.", "BoltzTraP2, band interpolation and Boltzmann transport, 3 runs (11 atoms, 4 bands): from 4 s (36 irreducible k-points) to 4 s (165 irreducible k-points) on 4 vCPUs (AMD EPYC), summing to 12 s.", "Together these used 17 vCPU-minutes."]}}